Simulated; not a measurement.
{"formula": "La4ScGa5", "space_group": "P4/mmm", "property": "optical response and colour of a metal", "method": {"name": "r²SCAN", "program": "dft", "known_error": "In our tests on 21 metals, its reflectance near 633 nm missed the measured one by 4 percentage points in the median, but by 19 to 28 in copper, TiN and AuAl₂, and in an earlier test by 38 in VN."}, "notes": ["The spectrum is that of independent particles, without local fields or spin–orbit coupling. The free electrons' damping isn't calculated, but taken as 0.1 eV. The transitions between bands are smeared by 0.1 eV, and their lifetimes, which would smooth peaks and dips, are left out.", "A reflectance is a flat surface's at normal incidence, and the colour is that of its mirror reflection in daylight. They and ε are means over polarisations. The film is free-standing and has that mean ε, and the sunlight is AM1.5G. The sphere is far smaller than the wavelength, and a value for a range is a mean over photon energy.", "r²SCAN misplaces the f levels of La, so the transitions from or to them are unreliable.", "The lowest plasmon is taken as the first energy at which ε₁ rises through zero with an ε₂ under 2, or under 5 if that zero is sharp. The strongest peak of energy loss can lie far higher. Over 8 eV ε₁ often grazes zero, so the plasmon can be many eV wide, and another zero could have counted. Its energy hasn't been tested against measurement."], "structure": {"cell": {"a": 3.641, "c": 18.902}, "sites": [["La", "2g", 0, 0, 0.1857], ["La", "2g", 0, 0, 0.395], ["Sc", "1a", 0, 0, 0], ["Ga", "1d", 0.5, 0.5, 0.5], ["Ga", "2h", 0.5, 0.5, 0.0749], ["Ga", "2h", 0.5, 0.5, 0.2894]], "relaxed_in": "r²SCAN", "starting_structure": "a calculated one from the Alexandria database"}, "values": {"unscreened_plasma_energy_of_free_electrons_eV": 3.23, "least_unscreened_plasma_energy_over_polarisations_eV": 2.34, "polarisation_of_plasmon_and_onset": "across c", "lowest_plasmon_eV": 12.72, "interband_onset_eV": null, "reflectance_percent": {"450 nm": 60, "550 nm": 62, "633 nm": 60, "650 nm": 61}, "permittivity_at_633_nm": {"ε1": -3.4, "ε2": 26}, "interband_ε2": {"0.5 eV": 49, "0.75 eV": 49, "1 eV": 42, "1.25 eV": 34, "1.5 eV": 32, "2 eV": 26, "3 eV": 12, "5 eV": 6.8}, "plasmonic_quality_−ε1/ε2_at_633_nm": 0.13, "colour_CIELAB": {"L*": 83, "a*": -1, "b*": 1, "C*": 2}, "sunlight_absorbed_by_an_opaque_piece_percent": 39, "daylight_through_a_10_nm_film_percent": 18, "width_of_hyperbolic_range_eV": 0.0, "absorption_of_a_small_sphere_in_water_um2_per_um3": {"400 to 700 nm": 15, "700 to 1350 nm": 4.2}, "mean_interband_ε2_from_800_to_2500_nm": 41}, "ground_state": {"method": "r²SCAN", "program": "dft", "energy_above_hull_meV_per_atom": 76, "magnetic_order": "none"}, "notes_on_the_results": {"notes": ["The free electrons' plasma energy is 3.23 eV (3.6 across c and 2.3 along c). The plasmon is given for light polarised across c, where the crystal conducts best. That polarisation's ε₁ first rises through zero at 0.49 eV, but with an ε₂ of 39 that is too damped to count as a plasmon. The lowest zero that is sharp, or has little loss, is the plasmon at 12.72 eV.", "Up to 8 eV, the mean ε₂ of the transitions between bands has a local peak of 7.6 at 5.3 eV. For light polarised across c, the ε₂ of the transitions between bands is already over 1 at 0.3 eV, the lowest energy that is looked at, so no onset is given. A clear window, in which it stays under 1 just above the plasmon, is looked for only where the plasmon lies under 5 eV.", "The absorption of a small sphere of it in water has no strong, clear peak between 0.5 and 5 eV, but rises to 70 μm² per μm³ by 5 eV. The sphere's plasmon needs ε₁ near −3.5 and a small ε₂.", "From 0.59 eV to 1.12 eV, ε₁ is negative for one polarisation and positive for another, and that is the widest of several such stretches. But to count as hyperbolic it has to be larger in size than ε₂ in both, and no such range is 0.05 eV wide. Within that stretch it comes nearest at 0.92 eV, where ε is 12 + 47i across c and −7.7 + 42i along c."]}, "run_times": {"this_property": ["r²SCAN single point with independent-particle optics (10 atoms, 288 k-points, 186 bands, k·p interpolation between the k-points): 3.0 min on 4 vCPUs (AMD EPYC)."]}}